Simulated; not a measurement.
{"formula": "CaPb(BO3)2", "space_group": "R-3", "property": "effective masses", "method": {"name": "r²SCAN without spin–orbit coupling or phonons, as the bare bands' conductivity masses, averaged over each edge's carriers at 300 K", "program": "The DFT code and BoltzTraP2 26.3.1", "known_error": "In our tests against HSE06 with spin–orbit coupling, r²SCAN's mean masses were 8% off for the electrons of 12 semiconductors and 13% off for the holes of nine, which were mostly too light."}, "notes": ["A carrier's mass is the harmonic mean over directions.", "The distance to the next band is the least at one k-point, among the states within 0.1 eV of the edge.", "Spin–orbit coupling on its heavy atoms can change the masses markedly.", "Coordinates of k are in the reciprocal axes of the conventional cell.", "The remaining notes are on the crystal's structure and ground state.", "The gap in r²SCAN is typically 20 to 30% too narrow, by our tests."], "values": {"electron_mass_mₑ": 1.0, "electron_masses_by_direction_mₑ": {"in the ab plane": 0.75, "along c": 3.7}, "electron_density_of_states_mass_mₑ": 1.2, "effective_density_of_conduction_states_at_300_K_per_cm3": 3.2e+19, "conduction_bottom_at": "Γ", "distance_to_the_next_conduction_band_eV": 4.74, "hole_mass_mₑ": 2.8, "hole_masses_by_direction_mₑ": {"in the ab plane": 2.1, "along c": 7.3}, "hole_density_of_states_mass_mₑ": 8.6, "effective_density_of_valence_states_at_300_K_per_cm3": 6.3e+20, "valence_top_at": "zone-boundary point k = (0.5, 0, 0.5)", "distance_to_the_next_valence_band_eV": 0.06}, "structure": {"cell": {"a": 4.952, "c": 16.475}, "sites": [["Ca", "3a", 0, 0, 0], ["Pb", "3b", 0, 0, 0.5], ["B", "6c", 0, 0, 0.2418], ["O", "18f", 0.0123, 0.2838, 0.2442]], "relaxed_in": "r²SCAN", "starting_structure": "a calculated one, made by putting other elements into a structure from the Materials Project or the Crystallography Open Database and relaxing it with the learned potential PET-OMat"}, "ground_state": {"method": "r²SCAN", "program": "dft", "energy_above_hull_meV_per_atom": 0, "magnetic_order": "none"}, "run_times": {"this_property": ["r²SCAN single point with band energies (10 atoms, 81 k-points, bands at 114 k-points): 9 s on 4 vCPUs (AMD EPYC).", "r²SCAN single point with band energies, 4 runs (10 atoms, 81 k-points): from 6 s (bands at 297 k-points) to 9 s (bands at 320 k-points) on 16 vCPUs, summing to 29 s.", "BoltzTraP2, band interpolation and Boltzmann transport (10 atoms, 3 bands, 637 irreducible k-points): 16 s on 4 vCPUs (AMD EPYC).", "Together these used 9.4 vCPU-minutes."]}}